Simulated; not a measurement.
{"formula": "FeNi3", "space_group": "Pmmn", "property": "plasma frequency and Fermi velocity", "method": {"name": "r²SCAN", "program": "The DFT code and BoltzTraP2 26.3.1", "known_error": "In our tests on 28 metals, its plasma frequencies missed the measured ones by 13% in the median and were mostly too high, most of all in the magnets Fe and FeSn, at 1.7 and 2.6 times the measured."}, "notes": ["BoltzTraP2 interpolated the bands from 2584 irreducible k-points. The sums over the Fermi surface are at 300 K, without spin–orbit coupling. The plasma frequency is Drude's, unscreened. All electrons are taken to have one mean free path λ, which isn't calculated. Correlations that make electrons heavier are left out.", "These are the figures of the magnetic order that is given, and can change much with that order.", "The remaining notes are on the crystal's structure and ground state.", "r²SCAN puts the magnetic metals Cr, Fe and Co too low in energy beside many of their compounds, so one that has been made can seem unstable, most of all where that element is among its competing phases.", "r²SCAN can give a metal moments that are too large, or that the real one lacks, and can choose the wrong order."], "structure": {"origin_choice": 2, "cell": {"a": 4.033, "b": 4.986, "c": 4.31}, "sites": [["Fe", "2a", 0.25, 0.25, 0.1676], ["Ni", "2b", 0.25, 0.75, 0.1732], ["Ni", "4e", 0.25, 0.0033, 0.668]], "relaxed_in": "r²SCAN", "starting_structure": "a calculated one from the Alexandria database"}, "values": {"plasma_frequency_eV": 5.94, "rms_fermi_velocity_1e5_m_per_s": 4.5, "resistivity_times_mean_free_path_1e-16_ohm_m2": 9.3, "lowest_plasma_frequency_eV": 5.79, "highest_plasma_frequency_eV": 6.11, "resistivity_times_mean_free_path_along_best_axis_1e-16_ohm_m2": 9.0, "resistivity_times_mean_free_path_along_worst_axis_1e-16_ohm_m2": 9.69, "spin_polarisation_of_current_percent": 79}, "ground_state": {"method": "r²SCAN", "program": "dft", "energy_above_hull_meV_per_atom": 37, "magnetic_order": "ferromagnetic"}, "notes_on_the_results": {"notes": ["The plasma frequency is 6.11 eV along b, 5.92 along c and 5.79 along a, with a root mean square of 5.94.", "The resistivity times λ is 9.00 × 10⁻¹⁶ Ω m² along b, 9.24 along c and 9.69 along a, with a harmonic mean of 9.30.", "The mean plasma frequency is 5.62 eV for the majority spin and 1.94 eV for the minority spin, which add in squares. In these sums the two spins have 0.14 and 0.59 states per eV and atom, with root-mean-square velocities of 9.71 and 1.63 × 10⁵ m/s. With one relaxation time, the current's spin polarisation is 79%, in favour of the majority spin.", "The remaining notes are on the crystal's structure and ground state.", "The crystal lies 37 meV per atom above another structure of this formula, a measured one (COD 9013941) in space group Pm-3m."]}, "run_times": {"this_property": ["r²SCAN single point with band energies, 14 runs (8 atoms, 1,008 k-points, spin-polarised): from 14 s (bands at 160 k-points) to 32 s (bands at 318 k-points) on 16 vCPUs, summing to 4.8 min.", "BoltzTraP2, band interpolation and Boltzmann transport, 4 runs (8 atoms): from 30 s (15 bands, 160 irreducible k-points) to 67 s (17 bands, 2,584 irreducible k-points) on 4 vCPUs (Intel Xeon), summing to 2.7 min.", "Together these used 87 vCPU-minutes."]}}